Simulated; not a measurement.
{"formula": "Ba2Zn3InGa4", "space_group": "P-4m2", "property": "electric field gradients and quadrupole couplings", "method": {"name": "r²SCAN", "program": "dft", "known_error": "In our tests on 74 crystals, 83 quadrupole couplings of various elements lay typically 10% from the measured ones, and within 25% four times in five, though small ones can be far off."}, "notes": ["The gradients are for atoms at rest. Vzz is the tensor's principal value of largest size. A coupling is the size of eQVzz/h, for the isotope's tabulated quadrupole moment Q (Stone, IAEA, INDC(NDS)-0833, 2021). A site's number counts its element's sites in the structure's order.", "Spin–orbit coupling is left out, which can move the gradients at and beside In. In our tests it moved some heavy elements' by next to nothing, and Bi's in Bi₂Se₃ by over half."], "caution": "Some of these results are doubtful; see the notes after them.", "structure": {"cell": {"a": 4.532, "c": 11.124}, "sites": [["Ba", "2g", 0, 0.5, 0.2571], ["Zn", "1a", 0, 0, 0], ["Zn", "2g", 0, 0.5, 0.6228], ["In", "1b", 0.5, 0.5, 0], ["Ga", "1c", 0.5, 0.5, 0.5], ["Ga", "1d", 0, 0, 0.5], ["Ga", "2g", 0, 0.5, 0.8588]], "relaxed_in": "r²SCAN", "starting_structure": "a calculated one from the Alexandria database"}, "values": {"sites": {"Ba": {"Vzz_1e21_V_per_m2": 4.38, "asymmetry": 0.42, "isotope": "137Ba", "quadrupole_coupling_size_MHz": 25.0, "highest_NQR_line_MHz": 12.9}, "Zn1": {"Vzz_1e21_V_per_m2": -2.85, "asymmetry": 0.0, "isotope": "67Zn", "quadrupole_coupling_size_MHz": 8.41, "highest_NQR_line_MHz": 2.52}, "Zn2": {"Vzz_1e21_V_per_m2": 0.08, "asymmetry": 0.01, "isotope": "67Zn", "quadrupole_coupling_size_MHz": 0.235, "highest_NQR_line_MHz": 0.071}, "In": {"Vzz_1e21_V_per_m2": -7.93, "asymmetry": 0.0, "isotope": "115In", "quadrupole_coupling_size_MHz": 148, "highest_NQR_line_MHz": 24.7}, "Ga1": {"Vzz_1e21_V_per_m2": -6.59, "asymmetry": 0.0, "Vzz_axis": "along c", "isotope": "69Ga", "quadrupole_coupling_size_MHz": 27.2, "highest_NQR_line_MHz": 13.6}, "Ga2": {"Vzz_1e21_V_per_m2": -5.98, "asymmetry": 0.0, "Vzz_axis": "along c", "isotope": "69Ga", "quadrupole_coupling_size_MHz": 24.7, "highest_NQR_line_MHz": 12.4}, "Ga3": {"Vzz_1e21_V_per_m2": 0.8, "asymmetry": 0.56, "Vzz_axis": "at right angles to c", "isotope": "69Ga", "quadrupole_coupling_size_MHz": 3.29, "highest_NQR_line_MHz": 1.73}}}, "ground_state": {"method": "r²SCAN", "program": "dft", "energy_above_hull_meV_per_atom": 40, "magnetic_order": "none"}, "notes_on_the_results": {"notes": ["At Ga3, a coarser mesh of k-points changes the gradient by 9%.", "By Löwdin's projections, Ga1's p orbital along the axis of Vzz holds 0.95 electrons, and the two across it 0.75 each on average; Ga2's p orbital along the axis of Vzz holds 0.94 electrons, and the two across it 0.76 each on average; Ga3's p orbital along the axis of Vzz holds 0.90 electrons, and the two across it 0.82 each on average. These counts move charge from anions to cations, so they compare only between sites with like neighbours, and to about 0.03 electron. In our tests such counts followed large changes of a gradient, but not always those of about 10%.", "At Ba, Zn1, Zn2 and In, a coarser mesh of k-points may change the gradient by up to a quarter, or by 0.04 × 10²¹ V/m² where it is small."]}, "run_times": {"this_property": ["r²SCAN single point with electric field gradients (10 atoms, 1,620 k-points): 26 s on 16 vCPUs (AMD EPYC).", "r²SCAN single point with electric field gradients (10 atoms, 784 k-points): 52 s on 4 vCPUs (AMD EPYC).", "r²SCAN single point (10 atoms, 384 k-points): 40 s on 4 vCPUs (AMD EPYC).", "Together these used 13 vCPU-minutes."]}}